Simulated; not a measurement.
{"formula": "Sc2N", "space_group": "R-3m", "property": "plasma frequency and Fermi velocity", "method": {"name": "r²SCAN", "program": "The DFT code and BoltzTraP2 26.3.1", "known_error": "In our tests on 28 metals, its plasma frequencies missed the measured ones by 13% in the median and were mostly too high, most of all in the magnets Fe and FeSn, at 1.7 and 2.6 times the measured."}, "notes": ["BoltzTraP2 interpolated the bands from 515 irreducible k-points. The sums over the Fermi surface are at 300 K, without spin–orbit coupling. The plasma frequency is Drude's, unscreened. All electrons are taken to have one mean free path λ, which isn't calculated. Correlations that make electrons heavier are left out.", "These are the figures of the magnetic order that is given, and can change much with that order."], "caution": "The crystal's structure or ground state is in some doubt; see the notes after the results.", "structure": {"cell": {"a": 3.22, "c": 32.254}, "sites": [["Sc", "6c", 0, 0, 0.1287], ["Sc", "6c", 0, 0, 0.2956], ["N", "3a", 0, 0, 0], ["N", "3b", 0, 0, 0.5]], "relaxed_in": "r²SCAN", "starting_structure": "a calculated one from the Alexandria database"}, "values": {"plasma_frequency_eV": 2.57, "rms_fermi_velocity_1e5_m_per_s": 3.0, "resistivity_times_mean_free_path_1e-16_ohm_m2": 23.6, "lowest_plasma_frequency_eV": 0.56, "highest_plasma_frequency_eV": 3.12, "resistivity_times_mean_free_path_along_best_axis_1e-16_ohm_m2": 16.0, "resistivity_times_mean_free_path_along_worst_axis_1e-16_ohm_m2": 428, "spin_polarisation_of_current_percent": 14}, "ground_state": {"method": "r²SCAN", "program": "dft", "energy_above_hull_meV_per_atom": 53, "magnetic_order": "ferrimagnetic", "kind_of_order_is_decided_in_this_method": false}, "notes_on_the_results": {"notes": ["The plasma frequency is 3.12 eV in the ab plane and 0.56 along c, with a root mean square of 2.57.", "The resistivity times λ is 16.0 × 10⁻¹⁶ Ω m² in the ab plane and 428 along c, with a harmonic mean of 23.6.", "The mean plasma frequency is 1.94 eV for the majority spin and 1.68 eV for the minority spin, which add in squares. In these sums the two spins have 0.21 and 0.24 states per eV and atom, with root-mean-square velocities of 3.32 and 2.70 × 10⁵ m/s. With one relaxation time, the current's spin polarisation is 14%, in favour of the majority spin.", "The remaining notes are on the crystal's structure and ground state.", "DFT often gives a metal weak moments that the real one lacks, so this one's may not be real."]}, "run_times": {"this_property": ["r²SCAN single point with band energies, 5 runs (6 atoms, 1,024 k-points, spin-polarised): from 9 s (bands at 198 k-points) to 12 s (bands at 320 k-points) on 16 vCPUs (AMD EPYC), summing to 55 s.", "BoltzTraP2, band interpolation and Boltzmann transport, 3 runs (6 atoms, 7 bands): from 5 s (88 irreducible k-points) to 5 s (515 irreducible k-points) on 4 vCPUs (AMD EPYC), summing to 15 s.", "Together these used 16 vCPU-minutes."]}}